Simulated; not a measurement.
{"formula": "MgHgSe2", "space_group": "R3m", "property": "band gap under pressure", "method": {"name": "r²SCAN+rVV10, from cells of slightly less and more volume with the shape and atoms relaxed, at 0 K", "program": "dft", "known_error": "In our tests of r²SCAN on nine mostly stiff crystals without moments, the gap's dE/d ln V was on average 1.0 eV from the measured one and its dE/dP 7 meV per GPa, though a soft crystal's error per GPa can be many times that."}, "notes": ["The slopes leave out spin–orbit coupling, which can change them.", "The remaining notes are on the crystal's structure and ground state.", "Without spin–orbit coupling, a narrow gap in r²SCAN+rVV10 of a compound of Sb, Te, Hg or Tl can be too wide as well as too narrow."], "structure": {"cell": {"a": 4.284, "c": 20.745}, "sites": [["Mg", "3a", 0, 0, 0], ["Hg", "3a", 0, 0, 0.4967], ["Se", "3a", 0, 0, 0.3684], ["Se", "3a", 0, 0, 0.876]], "relaxed_in": "r²SCAN+rVV10", "starting_structure": "a calculated one from the Alexandria database"}, "values": {"gap_slope_with_pressure_meV_per_GPa": 42.8, "gap_slope_with_log_volume_eV": -2.2, "least_direct_gap_slope_with_log_volume_eV": -2.2, "hydrostatic_bulk_modulus_GPa": 51.5}, "ground_state": {"method": "r²SCAN+rVV10", "program": "dft", "energy_above_hull_meV_per_atom": 36, "band_gap_eV": 0.64, "band_gap_with_spin_orbit_eV": 0.55, "magnetic_order": "none"}, "notes_on_the_results": {"notes": ["With 2% less and more volume (steps of 0.02 in ln V), and the shape and atoms relaxed, the pressure changes by +1.07 and −0.98 GPa, which is a bulk modulus of 51.5 GPa. Each 1% of volume changes a by 0.32% and c by 0.37%.", "The r²SCAN+rVV10 gap changes by +44 meV when squeezed and by −44 meV when stretched, so dE/d ln V is −2.20 eV and dE/dP is 42.8 meV per GPa.", "The gap stays direct, so the least direct gap has nearly the same slope."]}, "run_times": {"this_property": ["r²SCAN+rVV10 relaxation in a fixed cell, 5 runs (4 atoms, 392 k-points): from 11 s (2 steps) to 18 s (3 steps) on 4 vCPUs (AMD EPYC), summing to 69 s.", "r²SCAN+rVV10 single point with band energies, 3 runs (4 atoms, bands at 39 k-points): from 6 s (242 k-points) to 9 s (196 k-points) on 4 vCPUs (AMD EPYC), summing to 22 s.", "Together these used 6.1 vCPU-minutes."]}}